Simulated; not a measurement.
{"material": "Si₀.₃₁₂₅Ge₀.₆₈₇₅/Ge on Si₀.₂₅Ge₀.₇₅(001)", "family": "junctions of silicon, germanium and tin", "design": {"substrate": "Si0.25Ge0.75", "face": "001", "first": "Si0.3125Ge0.6875", "second": "Ge"}, "junction": "Si₀.₃₁₂₅Ge₀.₆₈₇₅/Ge on Si₀.₂₅Ge₀.₇₅(001)", "substrate": "Si0.25Ge0.75", "face": "001", "method": "VASP. Each layer is strained to the substrate's lattice and relaxed in r²SCAN+rVV10. Its band edges are HSE06's, plus the shift that spin–orbit coupling gives the valence edge in r²SCAN. A superlattice of the two, relaxed in r²SCAN, lines them up. An alloy's conduction edge is the centre of its lowest unfolded valley. Its valence edge comes from the centre of its cell's three top levels, split again by the standard three-band formula, with its parents' calculated splitting under this strain and the cell's own strength of spin–orbit coupling.", "check_against_measurements": {"summary": "Against 19 measured junctions on (001), the barrier for holes missed by 0.10 eV on average, which passed narrowly. Most were measured by only one laboratory each, 17 have pure silicon as one side, and only three differ in tin, by up to 10%. The four barriers for electrons all join silicon to alloys with at most 35% germanium, so those in germanium-rich or tin alloys are unchecked, as are junctions of germanium with its tin alloys, the (110) face and the gaps.", "properties": {"barrier for holes": {"bar": "met", "least_change_taken_as_resolved": "0.2 eV"}, "barrier for electrons": {"bar": "missed, with only four measured junctions against the six needed, though those were 0.05 eV off on average", "least_change_taken_as_resolved": "0.2 eV"}}}, "limits": "The atoms are at rest and the interfaces abrupt. Each layer is taken as coherent and uniform, whether or not it could be grown so. This method's gaps are mostly too small, by up to about 0.3 eV in cubic III–V compounds, 0.5 in cubic II–VI ones and 0.9 in ZnO, so it can close a narrow gap that is really open. Against the centre of the top levels in cells of 256 atoms, in r²SCAN without spin–orbit coupling, an alloy's valence edge was mostly within 0.04 eV, but up to 0.12 too low in alloys of very unlike anions, whose highest, partly localised level lay up to 0.18 above it. The small cell also mixes the valleys, so the conduction edge can lie 0.3 eV above the cell's lowest level, and is then uncertain by about 0.1.", "definition": "A barrier is the step in energy that a carrier meets in passing from the first layer into the second, as the mean of the superlattice's two interfaces. For electrons it is the second layer's conduction edge less the first's, and for holes the first layer's valence edge less the second's.", "barriers_eV": {"HSE06": {"electrons": 0.102, "holes": -0.266}, "HSE06 with spin–orbit coupling": {"electrons": 0.102, "holes": -0.3}}, "alignment_as_calculated": "of type II, with electrons in the first layer and holes in the second, whose edges lie 0.60 eV apart, though its smaller barrier is near enough to zero for the method's error to change the type", "first_layer": {"material": "Si0.3125Ge0.6875", "cell": "one special quasirandom structure of 32 atoms", "unstrained_a_by_Vegards_law_A": 5.582, "mean_strain_in_plane_percent": 0.25, "strain_along_growth_axis_percent": -0.38, "mean_tensile_stress_in_plane_GPa": 0.6, "mean_bond_lengths_A": {"Ge–Ge": 2.442, "Si–Ge": 2.404, "Si–Si": 2.367}, "band_gap_eV": {"HSE06": 0.964, "HSE06 with spin–orbit coupling": 0.902}, "HSE06_valleys_above_conduction_edge_eV": {"Δ": [0.09, 0.09, 0.0], "X": [0.19, 0.19, 0.09], "L": [0.2, 0.21, 0.21, 0.21], "Γ": [0.89]}, "splitting_of_top_two_valence_bands_from_its_parents_under_this_strain_eV": 0.023, "small_cells_own_highest_level_above_the_valence_edge_eV": 0.001, "structure_before_relaxing": {"cell_A": [[7.914, 0.0, 0.0], [0.0, 7.914, 0.0], [0.0, 0.0, 11.138]], "symbols": ["Si", "Si", "Ge", "Ge", "Si", "Ge", "Si", "Si", "Si", "Ge", "Ge", "Ge", "Ge", "Ge", "Si", "Ge", "Ge", "Ge", "Ge", "Si", "Ge", "Ge", "Ge", "Ge", "Ge", "Ge", "Ge", "Ge", "Ge", "Ge", "Si", "Si"], "positions_A": [[0.0, 0.0, 0.696], [1.978, 0.0, 2.088], [1.978, 1.978, 3.481], [0.0, 1.978, 4.873], [0.0, 0.0, 6.265], [1.978, 0.0, 7.657], [1.978, 1.978, 9.049], [0.0, 1.978, 10.442], [0.0, 3.957, 0.696], [1.978, 3.957, 2.088], [1.978, 5.935, 3.481], [0.0, 5.935, 4.873], [0.0, 3.957, 6.265], [1.978, 3.957, 7.657], [1.978, 5.935, 9.049], [0.0, 5.935, 10.442], [3.957, 0.0, 0.696], [5.935, 0.0, 2.088], [5.935, 1.978, 3.481], [3.957, 1.978, 4.873], [3.957, 0.0, 6.265], [5.935, 0.0, 7.657], [5.935, 1.978, 9.049], [3.957, 1.978, 10.442], [3.957, 3.957, 0.696], [5.935, 3.957, 2.088], [5.935, 5.935, 3.481], [3.957, 5.935, 4.873], [3.957, 3.957, 6.265], [5.935, 3.957, 7.657], [5.935, 5.935, 9.049], [3.957, 5.935, 10.442]]}, "structure_after_relaxing": {"cell_A": [[7.914, 0.0, 0.0], [0.0, 7.914, 0.0], [0.0, 0.0, 11.121]], "symbols": ["Si", "Si", "Ge", "Ge", "Si", "Ge", "Si", "Si", "Si", "Ge", "Ge", "Ge", "Ge", "Ge", "Si", "Ge", "Ge", "Ge", "Ge", "Si", "Ge", "Ge", "Ge", "Ge", "Ge", "Ge", "Ge", "Ge", "Ge", "Ge", "Si", "Si"], "positions_A": [[0.03, 0.025, 0.684], [1.957, 0.001, 2.053], [1.997, 1.948, 3.464], [0.004, 1.949, 4.895], [0.004, -0.007, 6.28], [1.951, 0.003, 7.679], [1.944, 1.974, 9.062], [0.03, 1.975, 10.452], [0.006, 3.932, 0.664], [1.952, 3.956, 2.058], [1.962, 5.966, 3.44], [0.009, 5.967, 4.888], [0.008, 3.966, 6.275], [1.978, 3.954, 7.702], [1.996, 5.939, 9.056], [0.005, 5.939, 10.432], [3.927, -0.03, 0.678], [5.959, 0.006, 2.047], [5.916, 1.974, 3.487], [3.952, 1.974, 4.86], [3.952, 0.026, 6.257], [5.961, -0.024, 7.656], [5.972, 1.97, 9.068], [3.928, 1.969, 10.404], [3.953, 3.986, 0.656], [5.963, 3.951, 2.052], [5.952, 5.94, 3.463], [3.948, 5.94, 4.851], [3.947, 3.931, 6.25], [5.933, 3.98, 7.678], [5.918, 5.944, 9.061], [3.953, 5.944, 10.384]]}}, "second_layer": {"material": "Ge", "cell": "four atoms", "unstrained_a_by_Vegards_law_A": 5.65, "mean_strain_in_plane_percent": -0.96, "strain_along_growth_axis_percent": 0.76, "mean_tensile_stress_in_plane_GPa": -1.5, "mean_bond_lengths_A": {"Ge–Ge": 2.437}, "band_gap_eV": {"HSE06": 0.8, "HSE06 with spin–orbit coupling": 0.704}, "HSE06_valleys_above_conduction_edge_eV": {"L": [0.0, 0.0, 0.0, 0.0], "Δ": [0.13, 0.13, 0.3], "Γ": [0.17], "X": [0.34, 0.34, 0.48]}, "r2SCAN_splitting_of_top_two_valence_bands_eV": 0.078, "structure_before_relaxing": {"cell_A": [[3.957, 0.0, 0.0], [0.0, 3.957, 0.0], [0.0, 0.0, 5.701]], "symbols": ["Ge", "Ge", "Ge", "Ge"], "positions_A": [[0.0, 0.0, 0.713], [1.978, 0.0, 2.138], [1.978, 1.978, 3.563], [0.0, 1.978, 4.989]]}, "structure_after_relaxing": {"cell_A": [[3.957, 0.0, 0.0], [0.0, 3.957, 0.0], [0.0, 0.0, 5.693]], "symbols": ["Ge", "Ge", "Ge", "Ge"], "positions_A": [[0.0, -0.0, 0.712], [1.978, 0.0, 2.135], [1.978, 1.978, 3.558], [-0.0, 1.978, 4.981]]}}, "superlattice_before_relaxing": {"cell_A": [[7.914, 0.0, 0.0], [0.0, 7.914, 0.0], [0.0, 0.0, 33.76]], "symbols": ["Si", "Si", "Ge", "Ge", "Si", "Ge", "Si", "Si", "Si", "Ge", "Ge", "Ge", "Ge", "Ge", "Si", "Ge", "Ge", "Ge", "Ge", "Si", "Ge", "Ge", "Ge", "Ge", "Ge", "Ge", "Ge", "Ge", "Ge", "Ge", "Si", "Si", "Si", "Si", "Ge", "Ge", "Si", "Ge", "Ge", "Ge", "Ge", "Ge", "Ge", "Si", "Ge", "Ge", "Ge", "Ge", "Ge", "Ge", "Ge", "Ge", "Ge", "Ge", "Ge", "Ge", "Ge", "Ge", "Ge", "Ge", "Ge", "Ge", "Ge", "Ge", "Ge", "Ge", "Ge", "Ge", "Ge", "Ge", "Ge", "Ge", "Ge", "Ge", "Ge", "Ge", "Ge", "Ge", "Ge", "Ge", "Ge", "Ge", "Ge", "Ge", "Ge", "Ge", "Ge", "Ge", "Ge", "Ge", "Ge", "Ge", "Ge", "Ge", "Ge", "Ge"], "positions_A": [[0.03, 0.025, 0.684], [1.957, 0.001, 2.053], [1.997, 1.948, 3.464], [0.004, 1.949, 4.895], [0.004, 7.907, 6.28], [1.951, 0.003, 7.679], [1.944, 1.974, 9.062], [0.03, 1.975, 10.452], [0.006, 3.932, 0.664], [1.952, 3.956, 2.058], [1.962, 5.966, 3.44], [0.009, 5.967, 4.888], [0.008, 3.966, 6.275], [1.978, 3.954, 7.702], [1.996, 5.939, 9.056], [0.005, 5.939, 10.432], [3.927, 7.884, 0.678], [5.959, 0.006, 2.047], [5.916, 1.974, 3.487], [3.952, 1.974, 4.86], [3.952, 0.026, 6.257], [5.961, 7.89, 7.656], [5.972, 1.97, 9.068], [3.928, 1.969, 10.404], [3.953, 3.986, 0.656], [5.963, 3.951, 2.052], [5.952, 5.94, 3.463], [3.948, 5.94, 4.851], [3.947, 3.931, 6.25], [5.933, 3.98, 7.678], [5.918, 5.944, 9.061], [3.953, 5.944, 10.384], [0.03, 0.025, 11.805], [1.957, 0.001, 13.174], [1.997, 1.948, 14.585], [0.004, 1.949, 16.016], [0.006, 3.932, 11.785], [1.952, 3.956, 13.179], [1.962, 5.966, 14.561], [0.009, 5.967, 16.009], [3.927, 7.884, 11.8], [5.959, 0.006, 13.168], [5.916, 1.974, 14.609], [3.952, 1.974, 15.981], [3.953, 3.986, 11.777], [5.963, 3.951, 13.173], [5.952, 5.94, 14.584], [3.948, 5.94, 15.972], [0.0, 0.0, 17.393], [1.978, 0.0, 18.816], [1.978, 1.978, 20.24], [0.0, 1.978, 21.663], [0.0, 0.0, 23.086], [1.978, 0.0, 24.509], [1.978, 1.978, 25.933], [0.0, 1.978, 27.356], [0.0, 0.0, 28.779], [1.978, 0.0, 30.202], [1.978, 1.978, 31.625], [0.0, 1.978, 33.049], [0.0, 3.957, 17.393], [1.978, 3.957, 18.816], [1.978, 5.935, 20.24], [0.0, 5.935, 21.663], [0.0, 3.957, 23.086], [1.978, 3.957, 24.509], [1.978, 5.935, 25.933], [0.0, 5.935, 27.356], [0.0, 3.957, 28.779], [1.978, 3.957, 30.202], [1.978, 5.935, 31.625], [0.0, 5.935, 33.049], [3.957, 0.0, 17.393], [5.935, 0.0, 18.816], [5.935, 1.978, 20.24], [3.957, 1.978, 21.663], [3.957, 0.0, 23.086], [5.935, 0.0, 24.509], [5.935, 1.978, 25.933], [3.957, 1.978, 27.356], [3.957, 0.0, 28.779], [5.935, 0.0, 30.202], [5.935, 1.978, 31.625], [3.957, 1.978, 33.049], [3.957, 3.957, 17.393], [5.935, 3.957, 18.816], [5.935, 5.935, 20.24], [3.957, 5.935, 21.663], [3.957, 3.957, 23.086], [5.935, 3.957, 24.509], [5.935, 5.935, 25.933], [3.957, 5.935, 27.356], [3.957, 3.957, 28.779], [5.935, 3.957, 30.202], [5.935, 5.935, 31.625], [3.957, 5.935, 33.049]]}, "superlattice_after_relaxing": {"cell_A": [[7.914, 0.0, 0.0], [0.0, 7.914, 0.0], [0.0, 0.0, 33.76]], "symbols": ["Si", "Si", "Ge", "Ge", "Si", "Ge", "Si", "Si", "Si", "Ge", "Ge", "Ge", "Ge", "Ge", "Si", "Ge", "Ge", "Ge", "Ge", "Si", "Ge", "Ge", "Ge", "Ge", "Ge", "Ge", "Ge", "Ge", "Ge", "Ge", "Si", "Si", "Si", "Si", "Ge", "Ge", "Si", "Ge", "Ge", "Ge", "Ge", "Ge", "Ge", "Si", "Ge", "Ge", "Ge", "Ge", "Ge", "Ge", "Ge", "Ge", "Ge", "Ge", "Ge", "Ge", "Ge", "Ge", "Ge", "Ge", "Ge", "Ge", "Ge", "Ge", "Ge", "Ge", "Ge", "Ge", "Ge", "Ge", "Ge", "Ge", "Ge", "Ge", "Ge", "Ge", "Ge", "Ge", "Ge", "Ge", "Ge", "Ge", "Ge", "Ge", "Ge", "Ge", "Ge", "Ge", "Ge", "Ge", "Ge", "Ge", "Ge", "Ge", "Ge", "Ge"], "positions_A": [[0.025, 0.01, 0.692], [1.953, 0.009, 2.054], [1.993, 1.946, 3.474], [0.004, 1.947, 4.906], [0.005, 7.906, 6.287], [1.951, 0.003, 7.685], [1.942, 1.974, 9.064], [0.032, 1.974, 10.454], [0.0, 3.947, 0.672], [1.946, 3.949, 2.064], [1.963, 5.968, 3.437], [0.011, 5.968, 4.892], [0.009, 3.967, 6.281], [1.979, 3.954, 7.708], [1.996, 5.94, 9.058], [0.006, 5.939, 10.431], [3.93, 7.914, 0.688], [5.961, 0.007, 2.058], [5.918, 1.973, 3.5], [3.951, 1.973, 4.865], [3.95, 0.027, 6.262], [5.961, 7.889, 7.659], [5.974, 1.969, 9.07], [3.926, 1.968, 10.402], [3.957, 3.957, 0.676], [5.967, 3.95, 2.067], [5.95, 5.941, 3.472], [3.945, 5.941, 4.857], [3.945, 3.93, 6.254], [5.933, 3.981, 7.682], [5.919, 5.944, 9.063], [3.953, 5.946, 10.379], [0.031, 0.024, 11.803], [1.956, -0.0, 13.171], [2.006, 1.951, 14.575], [0.005, 1.973, 15.987], [0.006, 3.932, 11.779], [1.954, 3.956, 13.169], [1.964, 5.962, 14.558], [0.004, 5.941, 16.002], [3.926, 7.882, 11.796], [5.96, 0.006, 13.162], [5.908, 1.978, 14.598], [3.952, 1.974, 15.98], [3.953, 3.988, 11.766], [5.961, 3.95, 13.161], [5.95, 5.935, 14.573], [3.953, 5.94, 15.97], [-0.0, 0.004, 17.419], [1.989, 0.005, 18.823], [1.982, 1.98, 20.246], [-0.0, 1.979, 21.663], [-0.0, -0.002, 23.084], [1.978, -0.0, 24.508], [1.979, 1.979, 25.932], [-0.001, 1.979, 27.352], [0.0, -0.001, 28.771], [1.973, -0.0, 30.197], [1.971, 1.979, 31.615], [0.005, 1.975, 33.064], [0.006, 3.953, 17.406], [1.987, 3.952, 18.819], [1.984, 5.934, 20.238], [-0.0, 5.935, 21.656], [-0.0, 3.959, 23.085], [1.978, 3.957, 24.509], [1.98, 5.935, 25.932], [-0.001, 5.935, 27.351], [-0.001, 3.958, 28.773], [1.973, 3.958, 30.196], [1.965, 5.935, 31.618], [0.005, 5.939, 33.078], [3.957, 0.024, 17.379], [5.925, 0.005, 18.822], [5.932, 1.981, 20.243], [3.957, 1.979, 21.668], [3.958, -0.001, 23.087], [5.936, -0.0, 24.508], [5.935, 1.978, 25.931], [3.958, 1.979, 27.357], [3.957, -0.0, 28.78], [5.941, -0.0, 30.198], [5.944, 1.973, 31.624], [3.953, 1.976, 33.024], [3.952, 3.933, 17.371], [5.927, 3.953, 18.809], [5.93, 5.933, 20.235], [3.957, 5.935, 21.665], [3.957, 3.958, 23.088], [5.936, 3.957, 24.508], [5.935, 5.935, 25.931], [3.958, 5.935, 27.357], [3.959, 3.957, 28.783], [5.942, 3.957, 30.206], [5.95, 5.941, 31.627], [3.953, 5.939, 33.022]]}, "run_times": ["r²SCAN+rVV10 relaxation of a strained layer in VASP, 2 runs (4 to 32 atoms): 183 to 1,520 s each on 16 vCPUs (Intel Xeon).", "r²SCAN and HSE06 levels of a strained layer in VASP, 2 runs (4 to 32 atoms): 183 to 3,483 s each on 16 vCPUs (AMD EPYC, Intel Xeon).", "r²SCAN levels of a strained layer, without and with spin–orbit coupling, in VASP, 2 runs (4 to 32 atoms): 90 to 913 s each on 16 vCPUs (AMD EPYC, Intel Xeon).", "r²SCAN relaxation of the superlattice in VASP (96 atoms): 820 s on 60 vCPUs (AMD EPYC)."]}